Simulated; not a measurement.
{"formula": "Ba2Ir12Si7", "space_group": "P-6", "property": "optical response and colour of a metal", "method": {"name": "r²SCAN", "program": "dft", "known_error": "In our tests on 21 metals, its reflectance near 633 nm missed the measured one by 4 percentage points in the median, but by 19 to 28 in copper, TiN and AuAl₂, and in an earlier test by 38 in VN."}, "notes": ["The spectrum is that of independent particles, without local fields or spin–orbit coupling. The free electrons' damping isn't calculated, but taken as 0.1 eV. The transitions between bands are smeared by 0.1 eV, and their lifetimes, which would smooth peaks and dips, are left out.", "A reflectance is a flat surface's at normal incidence, and the colour is that of its mirror reflection in daylight. They and ε are means over polarisations. The film is free-standing and has that mean ε, and the sunlight is AM1.5G. The sphere is far smaller than the wavelength, and a value for a range is a mean over photon energy.", "The lowest plasmon is taken as the first energy at which ε₁ rises through zero with an ε₂ under 2, or under 5 if that zero is sharp."], "values": {"unscreened_plasma_energy_of_free_electrons_eV": 2.07, "least_unscreened_plasma_energy_over_polarisations_eV": 1.55, "polarisation_of_plasmon_and_onset": "along c", "lowest_plasmon_eV": null, "interband_onset_eV": null, "reflectance_percent": {"450 nm": 50, "550 nm": 49, "633 nm": 54, "650 nm": 54}, "permittivity_at_633_nm": {"ε1": 2.9, "ε2": 23}, "interband_ε2": {"0.5 eV": 64, "0.75 eV": 32, "1 eV": 28, "1.25 eV": 30, "1.5 eV": 33, "2 eV": 23, "3 eV": 15, "5 eV": 7.8}, "colour_CIELAB": {"L*": 77, "a*": 3, "b*": 1, "C*": 3}, "sunlight_absorbed_by_an_opaque_piece_percent": 45, "daylight_through_a_10_nm_film_percent": 23, "width_of_hyperbolic_range_eV": 0.0, "absorption_of_a_small_sphere_in_water_um2_per_um3": {"400 to 700 nm": 13, "700 to 1350 nm": 4.1}, "mean_interband_ε2_from_800_to_2500_nm": 34}, "structure": {"cell": {"a": 9.861, "c": 3.912}, "sites": [["Ba", "1a", 0, 0, 0], ["Ba", "1d", "1/3", "2/3", 0.5], ["Ir", "3j", 0.1023, 0.3924, 0], ["Ir", "3j", 0.4004, 0.2154, 0], ["Ir", "3k", 0.0507, 0.7689, 0.5], ["Ir", "3k", 0.5364, 0.0974, 0.5], ["Si", "1e", "2/3", "1/3", 0], ["Si", "3j", 0.0652, 0.6243, 0], ["Si", "3k", 0.2727, 0.0407, 0.5]], "relaxed_in": "r²SCAN", "starting_structure": "a calculated one from the Alexandria database"}, "ground_state": {"method": "r²SCAN", "program": "dft", "energy_above_hull_meV_per_atom": 72, "magnetic_order": "none"}, "notes_on_the_results": {"notes": ["The free electrons' plasma energy is 2.07 eV (1.6 across c and 2.8 along c). The plasmon is given for light polarised along c, where the crystal conducts best. That polarisation's ε₁ first rises through zero at 0.72 eV, but with an ε₂ of 31 that is too damped to count as a plasmon. That polarisation has no plasmon up to 24 eV.", "For light polarised along c, the ε₂ of the transitions between bands is already over 1 at 0.3 eV, the lowest energy that is looked at, so no onset is given.", "The absorption of a small sphere of it in water has no strong, clear peak between 0.5 and 5 eV, but rises to 50 μm² per μm³ by 5 eV. The sphere's plasmon needs ε₁ near −3.5 and a small ε₂.", "From 0.3 eV, the lowest energy that is looked at, to 0.53 eV, ε₁ is negative for one polarisation and positive for another, and that is the widest of several such stretches. But to count as hyperbolic it has to be larger in size than ε₂ in both, and no such range is 0.05 eV wide. Within that stretch it comes nearest at 0.38 eV, where ε is 18 + 89i across c and −29 + 68i along c."]}, "run_times": {"this_property": ["r²SCAN single point with independent-particle optics (21 atoms, 275 k-points, 297 bands, k·p interpolation between the k-points): 2.3 min on 16 vCPUs (Intel Xeon)."]}}